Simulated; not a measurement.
{"formula": "Tl5UTe5", "space_group": "P-1", "property": "orbital make-up of the electronic states", "method": {"name": "r²SCAN+rVV10, with Löwdin's projections of the states", "program": "our DFT code", "known_error": "In our tests on 61 crystals, our DFT code and VASP agreed within 0.05 eV on a centre and 1 point on a share nine times in ten, but another choice of orbitals often changes a share by 10 to 60% of itself, and typically moves a centre by 0.1 eV, or by 0.3 for an early metal's d and 0.7 for a metal's p."}, "notes": ["Our DFT code projects the states on free atoms' orbitals, made orthogonal by Löwdin's method, and our own script averages over energy, so counts and shares are approximate.", "A shell's centre is the mean energy of the middle 80% of its filled states, over all its element's atoms, and its marks are the means around their 10% and 90% points. Its count includes its share of the bonds, so a formally empty shell has one too.", "In reality the 5f states of U are much changed by spin–orbit coupling and by correlation, which are left out, so their figures are only a rough guide.", "The shares of the highest filled and the lowest empty state are means over any states that are degenerate with them. Those within 0.3 eV can differ, since a flatter band nearby can outweigh that state.", "The rest of the states lies in shells that aren't named, such as most elements' outer s, or in no orbital, as between the atoms. Most metals' empty p shells aren't projected on, so their neighbours' counts and shares take in part of that weight.", "The d shell of U is wide enough to take in part of the neighbours' states, so its weight in the filled states can be too high.", "These states are calculated without spin–orbit coupling, which would split Te 5p and Tl 6p.", "The remaining notes are on the crystal's structure and ground state.", "A partly filled 5f shell has several states in r²SCAN, and a calculation can end in one that is up to 0.1 eV per atom above the lowest, with another gap and another ranking of the magnetic orders. An order of the 5f electrons can distort a crystal far more here than it really does: in our tests it strained a cubic one by 3.5%.", "The ground state's moments on uranium are the spins alone, without the orbital moments that spin–orbit coupling brings. The real moments on uranium, and their order, may be quite different, or they may vanish.", "r²SCAN+rVV10 can choose the wrong magnetic order, or give one to a crystal that really has none."], "caution": "The crystal's structure or ground state is in some doubt; see the notes after the results.", "values": {"filled_shells": {"Tl 6s": {"electrons_per_atom": 1.9, "centre_eV": -4.98, "lower_mark_eV": -6.5, "upper_mark_eV": -1.0}, "Tl 6p": {"electrons_per_atom": 1.1, "centre_eV": null, "lower_mark_eV": null, "upper_mark_eV": -1.0}, "U 6d": {"electrons_per_atom": 2.6, "centre_eV": null, "lower_mark_eV": null, "upper_mark_eV": -0.8}, "U 5f": {"electrons_per_atom": 2.9, "centre_eV": -0.92, "lower_mark_eV": -1.8, "upper_mark_eV": -0.4}, "Te 5s": {"electrons_per_atom": 1.7, "centre_eV": -10.55, "lower_mark_eV": -11.6, "upper_mark_eV": -8.2}, "Te 5p": {"electrons_per_atom": 4.2, "centre_eV": -1.91, "lower_mark_eV": -4.5, "upper_mark_eV": -0.6}}, "shares_within_0.3_eV_of_the_valence_band_top_percent": {"Te 5p": 53, "U 5f": 20, "Tl 6s": 15, "U 6d": 5, "Tl 6p": 4, "Te 5s": 1, "the rest": 2}, "shares_within_0.3_eV_of_the_conduction_band_bottom_percent": {"U 5f": 63, "Te 5p": 23, "Tl 6p": 6, "Tl 6s": 3, "U 6d": 2, "Te 5s": 1, "the rest": 2}, "shares_of_the_highest_filled_state_percent": {"Te 5p": 44, "U 5f": 40, "Tl 6s": 12, "Tl 6p": 3, "Te 5s": 1, "the rest": 1}, "shares_of_the_lowest_empty_state_percent": {"U 5f": 81, "Te 5p": 11, "Tl 6p": 3, "U 6d": 2, "Te 5s": 1, "Tl 6s": 1, "the rest": 2}}, "structure": {"cell": {"a": 6.444, "b": 7.953, "c": 9.417, "alpha": 107.37, "beta": 97.39, "gamma": 113.05}, "sites": [["Tl", "1a", 0, 0, 0], ["Tl", "2i", 0.2577, 0.6078, 0.1839], ["Tl", "2i", 0.3862, 0.7081, 0.7137], ["U", "1b", 0, 0, 0.5], ["Te", "1f", 0.5, 0, 0.5], ["Te", "2i", 0.1427, 0.3257, 0.3833], ["Te", "2i", 0.2007, 0.2978, 0.8168]], "relaxed_in": "r²SCAN+rVV10", "starting_structure": "a calculated one from the Alexandria database"}, "ground_state": {"method": "r²SCAN+rVV10", "program": "our DFT code", "energy_above_hull_meV_per_atom": 101, "magnetic_order": "antiferromagnetic"}, "notes_on_the_results": {"notes": ["Part of Tl 6p lies far down, among the s bands, which pull its lower mark down to −10.6 eV, and can pull its centre too, which comes out at −3.51 eV, so neither is given as a value.", "Part of U 6d lies far down, among the s bands, which pull its lower mark down to −10.4 eV, and can pull its centre too, which comes out at −3.21 eV, so neither is given as a value.", "Energies are from the valence-band top, and states are counted down to −12 eV, or −17 for Tl 6s, Tl 6p, U 6d, Te 5s and Te 5p. A shell may have gaps between its marks, so its centre is a mean and needn't be a level. Weight in a distant band can pull a mark far out, and the centre too.", "The remaining notes are on the crystal's structure and ground state.", "The crystal's relaxation began in space group C2/m with 11 atoms in the primitive cell, and didn't keep that symmetry.", "The ground state's band edges weren't searched for again with spin–orbit coupling, so its gap with that may be too wide.", "In r²SCAN+rVV10, a gap as narrow as this crystal's is often half the real one, or less."]}, "run_times": {"this_property": ["Our DFT code, r²SCAN+rVV10 single point with density of states (22 atoms, 48 k-points, 280-point k-mesh for the density of states, spin-polarised): 8.6 min on 16 vCPUs (Intel Xeon)."]}}